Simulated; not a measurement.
{"formula": "NbFeCoIn", "space_group": "F-43m", "property": "plasma frequency and Fermi velocity", "method": {"name": "r²SCAN", "program": "The DFT code and BoltzTraP2 26.3.1", "known_error": "In our tests on 28 metals, its plasma frequencies missed the measured ones by 13% in the median and were mostly too high, most of all in the magnets Fe and FeSn, at 1.7 and 2.6 times the measured."}, "notes": ["BoltzTraP2 interpolated the bands from 432 irreducible k-points. The sums over the Fermi surface are at 300 K, without spin–orbit coupling, averaged over magnetic domains. The plasma frequency is Drude's, unscreened. All electrons are taken to have one mean free path λ, which isn't calculated. Correlations that make electrons heavier are left out.", "These are the figures of the magnetic order that is given, and can change much with that order.", "The remaining notes are on the crystal's structure and ground state.", "r²SCAN puts the magnetic metals Cr, Fe and Co too low in energy beside many of their compounds, so one that has been made can seem unstable, most of all where that element is among its competing phases.", "r²SCAN can give a metal moments that are too large, or that the real one lacks, and can choose the wrong order."], "caution": "The crystal's structure or ground state is in some doubt; see the notes after the results.", "structure": {"cell": {"a": 6.192}, "sites": [["Nb", "4a", 0, 0, 0], ["Fe", "4c", 0.25, 0.25, 0.25], ["Co", "4d", 0.75, 0.75, 0.75], ["In", "4b", 0.5, 0.5, 0.5]], "relaxed_in": "r²SCAN", "starting_structure": "a calculated one from the Open Quantum Materials Database"}, "values": {"plasma_frequency_eV": 3.38, "rms_fermi_velocity_1e5_m_per_s": 3.85, "resistivity_times_mean_free_path_1e-16_ohm_m2": 18.4}, "ground_state": {"method": "r²SCAN", "program": "dft", "energy_above_hull_meV_per_atom": 128, "magnetic_order": "antiferromagnetic"}, "notes_on_the_results": {"notes": ["On their own k-mesh, these sums have 0.44 states per eV and atom at the Fermi level.", "The remaining notes are on the crystal's structure and ground state.", "In its magnetic order, a distortion strains the crystal by up to 2.0%, which is averaged out in the structure that is given."]}, "run_times": {"this_property": ["r²SCAN single point with band energies, 5 runs (8 atoms, 720 k-points, spin-polarised): from 18 s (bands at 75 k-points) to 79 s (bands at 320 k-points) on 16 vCPUs (Intel Xeon), summing to 3.5 min.", "BoltzTraP2, band interpolation and Boltzmann transport, 3 runs (8 atoms, 8 bands): from 7 s (75 irreducible k-points) to 7 s (432 irreducible k-points) on 4 vCPUs (AMD EPYC), summing to 21 s.", "Together these used 58 vCPU-minutes."]}}